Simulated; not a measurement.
{"formula": "HfPt9Al2", "space_group": "P4/mmm", "property": "electric field gradients and quadrupole couplings", "method": {"name": "r²SCAN", "program": "dft", "known_error": "These runs use's own PAW data, which differ from the ground state's."}, "notes": ["The gradients are for atoms at rest. Vzz is the tensor's principal value of largest size. A coupling is the size of eQVzz/h, for the isotope's tabulated quadrupole moment Q (Stone, IAEA, INDC(NDS)-0833, 2021). A site's number counts its element's sites in the structure's order.", "Spin–orbit coupling is left out, which can move the gradients at and beside Hf and Pt. In our tests it moved some heavy elements' by next to nothing, and Bi's in Bi₂Se₃ by over half."], "caution": "Some of these results are doubtful; see the notes after them.", "structure": {"cell": {"a": 3.938, "c": 11.747}, "sites": [["Hf", "1a", 0, 0, 0], ["Pt", "1c", 0.5, 0.5, 0], ["Pt", "2e", 0, 0.5, 0.5], ["Pt", "2h", 0.5, 0.5, 0.3362], ["Pt", "4i", 0, 0.5, 0.1718], ["Al", "2g", 0, 0, 0.3397]], "relaxed_in": "r²SCAN", "starting_structure": "a calculated one from the Alexandria database"}, "values": {"sites": {"Hf": {"Vzz_1e21_V_per_m2": null}, "Pt1": {"Vzz_1e21_V_per_m2": -10.1, "asymmetry": 0.0, "Vzz_axis": "along c"}, "Pt2": {"Vzz_1e21_V_per_m2": -12.5, "asymmetry": 0.06, "Vzz_axis": "at right angles to c"}, "Pt3": {"Vzz_1e21_V_per_m2": -9.89, "asymmetry": 0.0, "Vzz_axis": "along c"}, "Pt4": {"Vzz_1e21_V_per_m2": -8.54, "asymmetry": 0.06, "Vzz_axis": "at right angles to c"}, "Al": {"Vzz_1e21_V_per_m2": -0.01}}}, "ground_state": {"method": "r²SCAN", "program": "dft", "energy_above_hull_meV_per_atom": 3, "magnetic_order": "none"}, "notes_on_the_results": {"notes": ["In 10²¹ V/m², Vzz comes out as −0.1 (asymmetry 0.00) at Hf. That isn't given as a value, since it changes much with the k-points.", "By Löwdin's projections in the DFT code, Pt1's d orbitals hold 8.95 electrons, and dxy + dx²−y² − (dxz + dyz)/2 − dz² is 0.00, with z along the axis of Vzz; Pt2's d orbitals hold 8.97 electrons, and dxy + dx²−y² − (dxz + dyz)/2 − dz² is +0.05, with z along the axis of Vzz; Pt3's d orbitals hold 8.97 electrons, and dxy + dx²−y² − (dxz + dyz)/2 − dz² is +0.06, with z along the axis of Vzz. These counts move charge from anions to cations, so they compare only between sites with like neighbours, and to about 0.03 electron. A positive imbalance makes Vzz more positive, but uneven p orbitals, which aren't counted, often outweigh it.", "The gradient at Pt1, Pt2, Pt3 and Pt4 is what is left of large parts that cancel.", "At Al, a coarser mesh of k-points may change the gradient by up to a quarter, or by 0.04 × 10²¹ V/m² where it is small.", "We haven't compared a gradient at Pt1, Pt2, Pt3 and Pt4 with measurement, so the known error doesn't cover it.", "At Al the asymmetry comes out as 0.00, and 27Al's coupling and highest NQR line as 0.032 and 0.01 MHz. Only Vzz is given as a value, and it shows only that the gradient is near zero, since in a metal so small a one may be mostly the k-mesh's noise."]}, "run_times": {"this_property": ["r²SCAN single point with electric field gradients (12 atoms, 1,014 k-points): 99 s on 4 vCPUs (Intel Xeon).", "r²SCAN single point with electric field gradients on a coarser k-mesh as a check (12 atoms, 486 k-points): 55 s on 4 vCPUs (Intel Xeon).", "r²SCAN single point (12 atoms, 486 k-points): 30 s on 4 vCPUs (AMD EPYC).", "Together these used 12 vCPU-minutes."]}}